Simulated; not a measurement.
{"formula": "In2CrF4", "space_group": "P2/m", "property": "magnetic ground state among collinear orders", "method": {"name": "r²SCAN+U+rVV10 (U = 1 eV on Cr)", "program": "dft", "known_error": "On oxides and halides with a U in our tests, it told rightly whether a magnet has a net moment or is an antiferromagnet in 158 of 184, missed measured ordered moments by 0.3 μB on average, and gave an order to 10 of 11 that really have none. Its competing phases and elements may have used one too. Put on one zero, their energies agreed within 0.13 meV per atom in nine of ten, but about one magnetic run in fifty ended in another state."}, "notes": ["The moments are spins alone, and a site's is that within a sphere whose radius is about 0.4 of its atom's shortest bond."], "caution": "Some of these results are doubtful; see the notes after them.", "structure": {"cell": {"a": 4.926, "b": 3.127, "c": 7.743, "beta": 106.65}, "sites": [["In", "2m", 0.3109, 0, 0.6232], ["Cr", "1b", 0, 0.5, 0], ["F", "2m", 0.0762, 0, 0.8524], ["F", "2n", 0.443, 0.5, 0.1811]], "relaxed_in": "r²SCAN+U+rVV10 (U = 1 eV on Cr)", "starting_structure": "a calculated one from the Alexandria database"}, "values": {"magnetic_order": "antiferromagnetic", "kind_of_order_is_decided_in_this_method": false, "net_moment_μB_per_formula_unit": 0.0, "site_moments_μB": {"Cr": [3.16, -3.16]}, "list_of_orders": [{"order": "spins opposed in none of the Cr–Cr pairs at 3.13 Å, all at 4.91 Å and none at 7.73 Å", "energy_meV_per_magnetic_atom": -1.3}, {"order": "spins opposed in all of the Cr–Cr pairs at 3.13 Å, none at 4.91 Å and all at 7.73 Å", "energy_meV_per_magnetic_atom": -0.3}, {"order": "parallel spins", "energy_meV_per_magnetic_atom": 0}, {"order": "spins opposed in half of the Cr–Cr pairs at 3.13 Å, all at 4.91 Å and none at 7.73 Å", "energy_meV_per_magnetic_atom": 0.3}, {"order": "the ground state's order (spins opposed in all of the Cr–Cr pairs at 3.13 Å, none at 4.91 Å and none at 7.73 Å)", "energy_meV_per_magnetic_atom": 0.9}]}, "ground_state": {"method": "r²SCAN+U+rVV10", "program": "dft", "energy_above_hull_meV_per_atom": 155}, "notes_on_the_results": {"notes": ["By their coarse meshes of k-points, the list's energies can be several meV off.", "The crystal's strongest bonds, judged by their lengths, formed layers before its relaxation, and now form a three-dimensional network.", "The magnetic order is undecided, since the lowest states are too close to rank with confidence. One of them has a net moment of 3.9 μB per formula unit, and the values are for another. Spins are opposed in all of the Cr–Cr pairs at 3.13 Å. The spins form alternating (010) layers, 3.1 Å apart.", "This is the lowest state found from 14 collinear starts. The list's distances and energies, per Cr, are from rougher runs with fewer k-points, on the structure relaxed from parallel spins. With the two compared states relaxed and with the full k-points, this state lies 0.6 meV per Cr below parallel spins. The order that is lowest in the list ends 0.7 meV per Cr above this one. The list leaves out further states, from +0.6 up.", "The electrons with a U may settle in several states, and this is the lowest that a search found in this cell.", "The crystal comes out as a metal with its U, which suits insulators: a U favours moments, and an order of charges or orbitals that would open a gap can be missed."]}}